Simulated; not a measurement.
{"formula": "ZnBe3Te4", "space_group": "P-43m", "property": "elastic stiffness", "method": {"name": "r²SCAN, from the stresses under strains of about 1% with the atoms relaxed, at 0 K", "program": "dft", "known_error": "In our tests of r²SCAN on semiconductors and insulators without moments, the bulk modulus was typically 6% from the measured one (167 crystals), and the shear modulus 4%, mostly too high (57)."}, "notes": ["The constants are the independent ones, in Voigt's notation.", "The first three moduli are a polycrystal's, as Hill's means of Reuss's and Voigt's bounds, and they give the sound speeds and the Debye temperature. The hydrostatic bulk modulus is a single crystal's, in the limit of zero pressure. The minimum conductivity is Cahill's estimate of what vibrations alone would carry in the same solid fully disordered, at high temperature, and isn't the crystal's.", "An elastically stable crystal can still have unstable vibrations.", "The values leave out spin–orbit coupling.", "The remaining notes are on the crystal's structure and ground state.", "The gap in r²SCAN is typically 20 to 30% too narrow, by our tests.", "With spin–orbit coupling a gap in r²SCAN is usually too narrow, so it needn't be nearer the real one than the gap without."], "structure": {"cell": {"a": 5.777}, "sites": [["Zn", "1a", 0, 0, 0], ["Be", "3c", 0, 0.5, 0.5], ["Te", "4e", 0.2595, 0.2595, 0.2595]], "relaxed_in": "r²SCAN", "starting_structure": "a calculated one, made by putting other elements into a structure from the Materials Project or the Crystallography Open Database and relaxing it with the learned potential PET-OMat"}, "values": {"bulk_modulus_GPa": 56.6, "shear_modulus_GPa": 36.6, "young_modulus_GPa": 90.3, "poisson_ratio": 0.23, "elastically_stable": true, "elastic_constants_GPa": {"C11": 91.8, "C12": 39.0, "C44": 45.5}, "density_g_per_cm3": 5.19, "hydrostatic_bulk_modulus_GPa": 56.6, "bulk_modulus_bounds_GPa": [56.6, 56.6], "shear_modulus_bounds_GPa": [35.3, 37.9], "universal_anisotropy_index": 0.36, "bulk_over_shear_modulus": 1.55, "young_moduli_along_x_y_z_GPa": [68.5, 68.5, 68.5], "linear_compressibilities_along_x_y_z_per_TPa": [5.89, 5.89, 5.89], "longitudinal_sound_speed_km_per_s": 4.51, "transverse_sound_speed_km_per_s": 2.65, "mean_sound_speed_km_per_s": 2.94, "debye_temperature_K": 303, "minimum_lattice_thermal_conductivity_W_per_m_K": 0.65}, "ground_state": {"method": "r²SCAN", "program": "dft", "energy_above_hull_meV_per_atom": 17, "magnetic_order": "none"}, "run_times": {"this_property": ["r²SCAN relaxation in a fixed cell for the elastic constants, 2 runs (8 atoms, 5×5×5 k-mesh, 3 steps): 14 s each on 4 vCPUs (AMD EPYC)."]}}